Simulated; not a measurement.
{"formula": "Li4Fe3Cr3Nb2O16", "space_group": "Cm", "property": "relaxed structure and formation energy", "method": {"name": "r²SCAN+U (U = 2.5 eV on Fe and 1 eV on Cr)", "program": "dft", "known_error": "On oxides and halides with a U in our tests, it missed measured formation enthalpies by 0.03 eV per atom and volumes by 1% on average. Its competing phases and elements may have used any of our builds. Put on one zero, their energies agreed within 0.13 meV per atom in nine of ten, but about one magnetic run in fifty ended in another state."}, "notes": ["A learned potential took the relaxation's first steps, and DFT finished it. No distortion of lower symmetry was looked for, except any that an order of spins or orbitals brings, so the crystal may be unstable against one.", "The hull is built from a list of measured and predicted phases of these elements, in the same method. Most of those were relaxed by a learned potential and then loosely by DFT, which in a few left the potential's cell as it was.", "The energies of the metals with a U, and of O₂, F₂ and Cl₂, each have a shift that is fitted to measured formation enthalpies.", "A label such as Li1 counts that element's sites, in the structure's order.", "Our list of phases has no other structure of this formula, so none was compared.", "The relaxed crystal is itself among the listed phases, one from the Materials Project.", "In our tests on oxides, the gap in r²SCAN with a U missed measured ones by 0.5 eV on average, and was about as often too wide as too narrow.", "r²SCAN+U can choose the wrong magnetic order, or give one to a crystal that really has none."], "caution": "Some of these results are doubtful; see the notes after them.", "values": {"formation_energy_eV_per_atom": -2.366, "energy_above_hull_meV_per_atom": 28, "band_gap_eV": 1.56, "gap_is_direct": false, "least_direct_gap_eV": 1.94, "density_g_per_cm3": 4.57, "volume_Å3_per_atom": 10.29, "magnetic_order": "ferrimagnetic", "kind_of_order_is_decided_in_this_method": false, "net_moment_μB_per_formula_unit": 8.0, "dimensions_of_bonding": 3, "is_polar": true, "nearest_neighbours_Å": {"Li–O": 1.78, "Nb–O": 1.93, "Cr–O": 1.94, "Fe–O": 1.94}, "neighbours": {"Li1 and Li2": "4 O at 1.78 to 1.97 Å [LiO₄ tetrahedron, uneven bonds, angles 97 to 120°]", "Li3 and Li4": "4 O at 1.95 to 2.02 Å [LiO₄ tetrahedron, angles 106 to 112°]", "Fe1 and Fe2": "6 O at 1.94 to 2.15 Å [FeO₆ octahedron, uneven bonds, angles 81 to 100°]", "Cr1 and Cr2": "6 O at 1.94 to 2.07 Å [CrO₆ octahedron, angles 82 to 98°]", "Nb1 and Nb2": "6 O at 1.93 to 2.10 Å [NbO₆ octahedron, angles 76 to 100°]", "O1 and O4": "1 Nb at 1.96 to 2.08 Å, 1 Li at 1.96 to 2.02 Å and 2 Cr at 1.99 to 2.06 Å", "O2 and O8": "1 Li at 1.78 to 1.96 Å, 1 Cr at 1.94 to 1.96 Å and 2 Fe at 1.95 to 1.97 Å", "O3 and O6": "1 Li at 1.95 to 1.97 Å, 2 Fe at 2.01 to 2.12 Å and 1 Nb at 1.93 to 2.09 Å", "O5 and O7": "1 Li at 1.78 to 1.95 Å, 1 Fe at 1.94 to 1.95 Å and 2 Cr at 1.95 to 1.96 Å", "O9, O10, O11 and O12": "1 Nb at 1.93 to 2.10 Å, 1 Li at 1.96 to 1.99 Å, 1 Cr at 1.97 to 2.07 Å and 1 Fe at 2.00 to 2.15 Å"}, "shortest_distances_of_other_pairs_Å": {"Li–Cr": 2.74, "Li–Fe": 2.8, "Fe–Cr": 2.85, "Fe–Fe": 2.88, "Cr–Cr": 2.89, "Fe–Nb": 3.12, "Cr–Nb": 3.13, "Li–Nb": 3.39, "Li–Li": 3.49}, "lowest_mixture_of_other_formulas": [{"formula": "LiNbO3", "space_group": "R3c", "share_of_atoms": 0.357, "formation_energy_eV_per_atom": -2.885, "structure_is_from": "the Materials Project"}, {"formula": "LiFe5O8", "space_group": "P4_332", "share_of_atoms": 0.25, "formation_energy_eV_per_atom": -1.789, "structure_is_from": "the Materials Project"}, {"formula": "LiFeCr4O8", "space_group": "F-43m", "share_of_atoms": 0.25, "formation_energy_eV_per_atom": -2.285, "structure_is_by_analogy": true}, {"formula": "LiCrO2", "space_group": "R-3m", "share_of_atoms": 0.143, "formation_energy_eV_per_atom": -2.41, "structure_is_from": "the Materials Project"}], "energy_above_that_mixture_meV_per_atom": 28}, "structure": {"cell": {"a": 10.197, "b": 5.904, "c": 9.576, "beta": 90.71}, "sites": [["Li", "2a", 0, 0, 0], ["Li", "2a", 0.0006, 0, 0.4996], ["Li", "2a", 0.3316, 0, 0.4103], ["Li", "2a", 0.6645, 0, 0.9131], ["Fe", "2a", 0.8276, 0, 0.229], ["Fe", "4b", 0.4126, 0.2439, 0.7264], ["Cr", "2a", 0.1711, 0, 0.7235], ["Cr", "4b", 0.0861, 0.2549, 0.2234], ["Nb", "2a", 0.3327, 0, 0.0038], ["Nb", "2a", 0.6636, 0, 0.5018], ["O", "2a", 0.1666, 0, 0.1049], ["O", "2a", 0.3328, 0, 0.6146], ["O", "2a", 0.4802, 0, 0.8549], ["O", "2a", 0.5197, 0, 0.3463], ["O", "2a", 0.6663, 0, 0.1166], ["O", "2a", 0.8317, 0, 0.5972], ["O", "2a", 1.0011, 0, 0.314], ["O", "2a", 1.0018, 0, 0.8138], ["O", "4b", 0.0853, 0.249, 0.6016], ["O", "4b", 0.2378, 0.2755, 0.3524], ["O", "4b", 0.2558, 0.2195, 0.8517], ["O", "4b", 0.4181, 0.2472, 0.1]], "relaxed_in": "r²SCAN+U (U = 2.5 eV on Fe and 1 eV on Cr)", "before_relaxation": {"source": "a calculated one from the Materials Project", "space_group": "Cm", "cell": {"a": 10.39, "b": 5.993, "c": 9.705, "beta": 90.57}, "sites": [["Li", "2a", 0, 0, 0], ["Li", "2a", 0.0003, 0, 0.4999], ["Li", "2a", 0.3327, 0, 0.4091], ["Li", "2a", 0.6661, 0, 0.9116], ["Fe", "2a", 0.829, 0, 0.2277], ["Fe", "4b", 0.4147, 0.2432, 0.7264], ["Cr", "2a", 0.1707, 0, 0.7223], ["Cr", "4b", 0.0853, 0.2553, 0.223], ["Nb", "2a", 0.3316, 0, 0.0032], ["Nb", "2a", 0.6654, 0, 0.501], ["O", "2a", 0.1667, 0, 0.1039], ["O", "2a", 0.3354, 0, 0.6164], ["O", "2a", 0.481, 0, 0.8547], ["O", "2a", 0.5198, 0, 0.3476], ["O", "2a", 0.6689, 0, 0.1172], ["O", "2a", 0.8323, 0, 0.5981], ["O", "2a", 0.9992, 0, 0.3144], ["O", "2a", 0.9998, 0, 0.8136], ["O", "4b", 0.085, 0.25, 0.6015], ["O", "4b", 0.2387, 0.2768, 0.3516], ["O", "4b", 0.2581, 0.2198, 0.8512], ["O", "4b", 0.4174, 0.2474, 0.1006]]}}, "notes_on_the_results": {"notes": ["Through its 4 O, each Li shares edges with 0 to 2 Fe and 0 to 2 Cr, and corners with 1 to 5 Fe, 1 to 5 Cr and 3 Nb. Through its 6 O, Fe1 shares edges with 1 Li, 4 Cr and 1 Nb, and corners with 4 Li and 2 Nb. Through its 6 O, Fe2 shares edges with 1 Li, 2 Fe, 2 Cr and 1 Nb, and corners with 4 Li and 2 Nb. Through its 6 O, Cr1 shares edges with 1 Li, 4 Fe and 1 Nb, and corners with 4 Li and 2 Nb. Through its 6 O, Cr2 shares edges with 1 Li, 2 Fe, 2 Cr and 1 Nb, and corners with 4 Li and 2 Nb. Through its 6 O, Nb1 shares edges with 2 Fe and 1 Cr, and corners with 6 Li, 2 Fe and 4 Cr. Through its 6 O, Nb2 shares edges with 1 Fe and 2 Cr, and corners with 6 Li, 4 Fe and 2 Cr.", "The formation energy is relative to bcc Li, Fe's fitted energy, Cr's fitted energy, bcc Nb and O₂'s fitted energy.", "The magnetic order is undecided, since the lowest states are too close to rank with confidence.", "The gap depends on the order: in r²SCAN+U and on the same k-points, another state, with opposed spins and no net moment, has a gap that is 0.39 eV wider.", "Occupations of the d shells' natural orbitals, out of 1 for each spin, with U = 1 eV on Cr and 2.5 eV on Fe: Fe1, majority 1.00 × 3, 0.99 × 2 and minority 0.29, 0.26, 0.11, 0.09, 0.07; Fe2, majority 1.00 × 3, 0.99 × 2 and minority 0.29, 0.25, 0.10, 0.09, 0.07; Cr1, majority 0.98, 0.97 × 2, 0.32, 0.30 and minority 0.25, 0.23, 0.10 × 2, 0.09; Cr2, majority 0.99, 0.98, 0.97, 0.33, 0.30 and minority 0.25, 0.23, 0.10, 0.09, 0.08.", "The band gap runs from the top of the valence bands at the zone-boundary point k = (1, 0, −0.5) in the majority spin to the bottom of the conduction bands at the zone-boundary point k = (1, 0, 0) in the other. The least direct gap within one spin lies at the zone-boundary point k = (1, 0, −0.5). Here k is in the reciprocal axes of the conventional cell."]}, "run_times": {"relaxation_and_ground_state": ["The learned potential PET-OMat, first guess at the structure, which DFT may not use (28 atoms): 14 s on 4 vCPUs (AMD EPYC).", "r²SCAN+U single point, 2 runs (28 atoms, 36 k-points, spin-polarised): 44 s to 4.0 min each on 4 vCPUs.", "r²SCAN+U single point, 2 runs (28 atoms, 128 k-points, spin-polarised): 31 to 49 s each on 16 vCPUs.", "r²SCAN+U relaxation (28 atoms, 36 k-points, spin-polarised, 6 steps): 32 s on 16 vCPUs (Intel Xeon).", "r²SCAN+U relaxation (28 atoms, 36 k-points, spin-polarised, 6 steps): 5 s on one H100 GPU.", "r²SCAN+U single point (28 atoms, 36 k-points, light settings): 26 s on 4 vCPUs (Intel Xeon).", "r²SCAN+U single point, 48 runs (spin-polarised): from 6 s (28 atoms, 36 k-points, light settings) to 45 s (56 atoms, 18 k-points, light settings) on 16 vCPUs, summing to 18 min.", "r²SCAN+U relaxation (56 atoms, 16 k-points, spin-polarised, 6 steps): 1.9 min on 16 vCPUs (Intel Xeon).", "r²SCAN+U single point with band energies (28 atoms, 128 k-points, bands at 73 k-points, spin-polarised): 54 s on 16 vCPUs (AMD EPYC).", "r²SCAN+U single point with band energies (28 atoms, 128 k-points, bands at 21 k-points, spin-polarised): 1.9 min on 4 vCPUs (Intel Xeon 6975P-C).", "Together these used 6.6 vCPU-hours and 5 s of an H100."]}}